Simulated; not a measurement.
{"formula": "Na3Ba(O2)4", "space_group": "I4/mmm", "property": "Bader charges", "method": {"name": "r²SCAN, with Bader's analysis of the density", "program": "our DFT code", "known_error": "In our tests on over 100 crystals, our DFT code's and VASP's mean charges of an element differed by 0.01 e in the median, and by about 0.3 e at most, in perchlorates, where our DFT code's match a calculation with all the electrons."}, "notes": ["A Bader charge is not an oxidation state: in a salt it's usually smaller, and in an alloy it also counts how the atoms share the space.", "Our own script averages the atoms' charges, and gives any maximum of the density on a bond between two like atoms of a non-metal or metalloid to those atoms.", "Electrons between the atoms, as in an electride, count as an atom's unless the density has a maximum there.", "The remaining notes are on the crystal's structure and ground state.", "r²SCAN can give a metal moments that are too large, or that the real one lacks, and can choose the wrong order."], "caution": "The crystal's structure or ground state is in some doubt; see the notes after the results.", "structure": {"cell": {"a": 6.369, "c": 8.315}, "sites": [["Na", "2a", 0, 0, 0], ["Na", "4d", 0, 0.5, 0.25], ["Ba", "2b", 0, 0, 0.5], ["O", "16m", 0.2388, 0.2388, 0.1683]], "relaxed_in": "r²SCAN", "starting_structure": "a calculated one from the Alexandria database"}, "values": {"mean_charges_e": {"Na": 0.89, "Ba": 1.63, "O": -0.54}, "mean_basin_volumes_Å3": {"Na": 8.4, "Ba": 24.1, "O": 14.9}}, "ground_state": {"method": "r²SCAN", "program": "our DFT code", "energy_above_hull_meV_per_atom": 49, "magnetic_order": "ferromagnetic"}, "notes_on_the_results": {"notes": ["The remaining notes are on the crystal's structure and ground state.", "The crystal's O₂ or O₃ groups have unpaired electrons, which r²SCAN spreads into a band. The superoxides of K, Rb and Cs are really insulators (Kováčik et al., 2012, arXiv:1206.1423), and this crystal may well be one too."]}, "run_times": {"this_property": ["Our DFT code, r²SCAN single point with Bader charges (12 atoms, 8×8×8 k-mesh, spin-polarised): 23 s on 16 vCPUs (Intel Xeon)."]}}